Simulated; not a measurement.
{"material": "amorphous Zn₇₉Ga₁₅W₆ oxide", "family": "amorphous oxide semiconductors", "design": {"base": "Zn", "second": "Ga", "second_percent": 15, "third": "W", "third_percent": 6, "fourth": null, "fourth_percent": 0}, "nominal_atomic_percent": {"Ga": 6.83, "O": 54.44, "W": 2.73, "Zn": 35.99}, "method": "One cell of this glass, which learned potentials quenched from the melt and DFT then relaxed. One cell's values scatter about the glass's. Springs kept the hot anions from pairing. So fast a quench leaves more disorder than a real glass has, and the composition may really crystallise or unmix. VASP then calculated the cells in r²SCAN+rVV10 at one k-point, without spin. A cell counts as relaxed if no force is over 0.15 eV/Å. A learned potential proposes how the ions follow a strain or a field, and directions in which it slides are pinned. That can leave one cell's modulus a fifth too high. The moduli are Voigt's averages, an upper bound. Neighbours are counted within 1.32 times the cation's usual distance to its three nearest anions, and their means are over the cations. The mean bond length averages each kind of bond's median. The formation energy is from the elements' crystals and molecules, whose runs had their own cutoff and k-meshes, with no correction. The electrons' responses are plain r²SCAN's. ε∞ is from our DFT code, by perturbation theory on a 3×3×3 mesh, with the cells as VASP had relaxed them. The ions' part of κ is VASP's, with Born charges from a finite field at one k-point. The spectrum is VASP's, of independent electrons on a 3×3×3 mesh, with the empty bands raised by HSE06's shift. Tauc's line is fitted where α is 30,000 to 200,000 per cm, and no gap is given where it ends well below the cells' lowest transitions. The index is at 633 nm, from our DFT code's ε∞, with that spectrum's dispersion.", "check_against_measurements": {"summary": "Against measurements on dense films and bulk glasses of oxides and oxynitrides, this method's mean error, and its root-mean-square error in a change, were: density 1% low and 5% (45 cases); Young's modulus 18% low and 21% (29 cases); index 1% high and 3% (34 cases); dielectric constant κ 3% low and 37% (76 cases); Tauc gap 13% low and 23% (31 cases, and 1 with no value). Over amorphous materials of all sorts, they were 1% high and 2% for 50 bond lengths, and 1% high and 13% for 53 coordination numbers. No formation energy or thermal conductivity was compared. Those cases had ε∞ from VASP's finite field at one k-point, so the index and κ with our DFT code's ε∞ haven't been compared with measurements.", "properties": {"density": {"bar": "met", "least_change_taken_as_resolved": "12%"}, "Young's modulus": {"bar": "missed, with an error in a change of 21% (23% among films), against a bar of 11% and 64% for predicting no change", "least_change_taken_as_resolved": "26%"}, "refractive index": {"bar": "missed, with an error in a change of 4.1% among films, against a bar of 3.5% and 19% for predicting no change", "least_change_taken_as_resolved": "7%"}, "dielectric constant κ": {"bar": "missed, with an error in a change of 37% (45% among films), against a bar of 15% and 90% for predicting no change", "least_change_taken_as_resolved": "57%"}, "mean bond length": {"bar": "missed, with an error in a change of 2.7% among films, against a bar of 2% and 22% for predicting no change", "least_change_taken_as_resolved": "4%"}, "mean coordination number": {"bar": "missed, with an error in a change of 13% (15% among films), against a bar of 10% and 69% for predicting no change", "least_change_taken_as_resolved": "17%"}}}, "atoms_in_the_cell": {"Ga": 6, "O": 53, "W": 3, "Zn": 35}, "density_g_per_cm3": 5.921, "youngs_modulus_gpa": 91.233, "mean_coordination": 4.386, "mean_bond_length_angstrom": 1.969, "formation_energy_ev_per_atom": -1.71, "static_dielectric_constant": 13.45, "refractive_index": 2.104, "bulk_modulus_gpa": 103.765, "shear_modulus_gpa": 33.704, "electronic_dielectric_constant": 4.212, "hse06_gap_between_levels_at_gamma_ev": 2.938, "failures": [], "structure_from_the_learned_potential": {"cubic_cell_side_angstrom": 10.511, "positions_angstrom": {"Ga": [[7.169, 1.518, 6.996], [5.053, 9.25, 9.308], [2.353, 2.174, 0.356], [3.606, 6.147, 2.4], [0.719, 7.638, 2.485], [2.348, 0.461, 8.032]], "O": [[1.479, 6.77, 8.533], [1.74, 0.968, 4.367], [9.715, 4.165, 7.842], [4.0, 2.7, 9.769], [9.297, 0.284, 5.306], [0.768, 3.475, 4.868], [4.512, 10.134, 2.488], [8.538, 1.039, 8.23], [7.024, 7.994, 4.45], [9.208, 0.118, 0.68], [7.987, 5.715, 1.93], [0.506, 5.701, 2.656], [3.56, 1.399, 6.861], [0.95, 1.76, 7.542], [2.663, 5.95, 0.793], [2.538, 3.949, 7.275], [4.482, 5.781, 8.991], [2.558, 7.6, 3.07], [8.598, 8.344, 9.44], [9.836, 6.005, 10.343], [7.901, 2.747, 5.756], [2.062, 0.593, 9.883], [7.129, 8.276, 1.149], [3.707, 9.625, 8.154], [7.084, 6.055, 6.992], [5.181, 4.54, 6.67], [4.614, 2.163, 4.228], [9.3, 2.816, 2.904], [1.486, 3.727, 10.225], [0.809, 1.655, 1.436], [1.146, 9.856, 6.891], [3.428, 4.756, 3.585], [5.882, 2.375, 1.76], [4.201, 8.204, 0.063], [1.475, 8.672, 0.964], [4.004, 6.946, 6.417], [6.513, 10.51, 6.296], [6.115, 4.424, 3.749], [7.905, 2.935, 0.07], [1.395, 6.568, 5.564], [6.349, 2.635, 8.207], [5.962, 8.023, 8.175], [8.814, 5.338, 4.837], [7.052, 6.06, 10.102], [10.496, 8.436, 4.034], [3.254, 2.74, 1.944], [6.14, 0.051, 10.16], [7.476, 0.174, 3.163], [3.927, 9.372, 4.975], [9.584, 7.392, 7.062], [5.156, 7.111, 2.643], [5.051, 4.838, 1.301], [9.553, 7.902, 1.645]], "W": [[5.274, 6.199, 7.452], [4.747, 3.353, 2.913], [8.367, 7.133, 0.338]], "Zn": [[5.347, 8.719, 3.772], [3.702, 4.53, 10.351], [5.55, 6.922, 0.684], [0.834, 5.134, 0.804], [7.812, 7.792, 7.642], [6.106, 0.386, 1.757], [2.381, 5.771, 7.061], [10.023, 0.618, 7.092], [8.556, 9.457, 2.195], [0.846, 8.146, 7.404], [4.3, 3.018, 7.735], [4.635, 10.238, 6.539], [8.327, 3.187, 8.76], [9.82, 6.969, 5.152], [5.848, 2.077, 10.065], [3.531, 0.518, 3.93], [9.28, 4.754, 3.02], [0.586, 10.045, 4.856], [6.953, 4.353, 0.948], [1.609, 5.091, 4.246], [0.757, 2.251, 3.264], [2.059, 2.392, 5.941], [1.014, 3.448, 8.417], [6.943, 4.502, 5.565], [2.737, 7.893, 5.025], [10.07, 5.993, 8.408], [8.338, 1.677, 4.125], [9.31, 2.04, 1.103], [9.659, 3.865, 5.884], [3.256, 9.033, 1.654], [2.412, 7.458, 10.061], [0.628, 10.364, 0.509], [7.754, 9.629, 5.013], [6.855, 6.353, 3.421], [8.075, 10.305, 9.676]]}}, "structure_relaxed_by_dft": {"cubic_cell_side_angstrom": 10.482, "positions_angstrom": {"Ga": [[7.216, 1.482, 7.048], [5.019, 9.239, 9.344], [2.337, 2.141, 0.335], [3.579, 6.139, 2.377], [0.687, 7.605, 2.52], [2.327, 0.42, 7.992]], "O": [[1.448, 6.805, 8.45], [1.762, 0.959, 4.334], [9.703, 4.201, 7.793], [3.975, 2.68, 9.74], [9.282, 0.306, 5.285], [0.77, 3.484, 4.85], [4.488, 10.143, 2.411], [8.587, 1.031, 8.276], [7.297, 7.93, 4.326], [9.126, 0.09, 0.796], [7.948, 5.65, 1.893], [0.496, 5.663, 2.671], [3.572, 1.37, 6.83], [0.964, 1.758, 7.513], [2.599, 5.971, 0.786], [2.564, 3.925, 7.233], [4.396, 5.787, 8.98], [2.547, 7.601, 3.073], [8.604, 8.319, 9.449], [9.789, 5.953, 10.272], [7.877, 2.702, 5.763], [2.027, 0.546, 9.854], [7.065, 8.216, 1.132], [3.701, 9.576, 8.14], [7.151, 6.078, 7.037], [5.247, 4.528, 6.726], [4.609, 2.149, 4.234], [9.256, 2.785, 2.912], [1.502, 3.727, 10.184], [0.78, 1.668, 1.417], [1.15, 9.811, 6.842], [3.387, 4.737, 3.577], [5.875, 2.438, 1.741], [4.143, 8.176, 0.096], [1.411, 8.651, 0.993], [4.176, 6.957, 6.402], [6.576, 10.373, 6.456], [6.061, 4.397, 3.752], [7.907, 2.931, 0.058], [1.61, 6.627, 5.604], [6.356, 2.622, 8.208], [5.975, 8.007, 8.261], [8.668, 5.278, 4.797], [6.997, 6.002, 10.041], [10.389, 8.413, 4.032], [3.227, 2.683, 1.945], [6.12, 0.078, 10.154], [7.335, 0.123, 3.214], [4.15, 9.346, 4.917], [9.504, 7.446, 6.911], [5.148, 7.097, 2.694], [4.965, 4.855, 1.304], [9.48, 7.801, 1.665]], "W": [[5.365, 6.206, 7.518], [4.677, 3.353, 2.926], [8.333, 7.056, 0.337]], "Zn": [[5.524, 8.78, 3.604], [3.613, 4.526, 10.297], [5.498, 6.883, 0.665], [0.801, 5.119, 0.799], [7.816, 7.886, 7.667], [6.08, 0.457, 1.719], [2.516, 5.767, 7.127], [10.025, 0.569, 7.091], [8.466, 9.351, 2.262], [0.899, 7.983, 6.964], [4.314, 2.993, 7.699], [4.663, 10.197, 6.554], [8.334, 3.245, 8.739], [9.163, 7.155, 4.983], [5.824, 2.095, 10.041], [3.555, 0.486, 3.928], [9.251, 4.721, 3.007], [0.59, 10.012, 4.816], [6.876, 4.296, 0.949], [1.568, 5.155, 4.312], [0.767, 2.261, 3.25], [2.068, 2.38, 5.91], [1.015, 3.46, 8.369], [6.888, 4.423, 5.571], [3.006, 7.833, 4.979], [10.036, 6.067, 8.306], [8.278, 1.658, 4.107], [9.277, 2.039, 1.101], [9.62, 3.87, 5.851], [3.2, 9.023, 1.658], [2.325, 7.484, 10.002], [0.57, 10.329, 0.523], [7.718, 9.648, 5.062], [6.783, 6.233, 3.389], [8.066, 10.27, 9.701]]}}, "run_times": ["r²SCAN response to a field in our DFT code, 4 runs (97 to 100 atoms): 26 to 29 s each on one H100."]}